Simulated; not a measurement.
{"formula": "Na2Sr3Cl8", "space_group": "C2/m", "property": "spin–orbit splittings at the band edges", "method": {"name": "r²SCAN with spin–orbit coupling", "program": "dft", "known_error": "In our tests on 11 semiconductors with no atom heavier than tellurium, r²SCAN's split-off energies were typically 5% under the measured ones (in Carrier and Wei, arXiv:cond-mat/0403409), while its gaps are usually too narrow, and its spin splittings have had only one test against measurement (Sakano et al., arXiv:1205.3005)."}, "notes": ["The bands, and so the gap, were made self-consistent with spin–orbit coupling, with no atom moved.", "The crystal has an inversion, which with time reversal keeps every level twofold, so no band's spins are split.", "The remaining notes are on the crystal's structure and ground state.", "The gap of a halide in r²SCAN+rVV10 is typically 25 to 35% too narrow, by our tests."], "structure": {"cell": {"a": 12.949, "b": 8.378, "c": 7.411, "beta": 97.66}, "sites": [["Na", "4i", 0.2949, 0, 0.9512], ["Sr", "2a", 0, 0, 0], ["Sr", "4h", 0, 0.2537, 0.5], ["Cl", "4i", 0.1181, 0, 0.3543], ["Cl", "4i", 0.3885, 0, 0.6517], ["Cl", "8j", 0.1305, 0.2292, 0.8509]], "relaxed_in": "r²SCAN+rVV10", "starting_structure": "a calculated one from the Alexandria database"}, "values": {"r²SCAN_gap_without_the_coupling_eV": 5.9, "r²SCAN_gap_with_the_coupling_eV": 5.89, "valence_top_at": "Γ", "conduction_bottom_at": "Γ", "valence_spin_splitting_meV": 0, "valence_spin_splitting_coefficient_α_eV_Å": 0, "conduction_spin_splitting_meV": 0, "conduction_spin_splitting_coefficient_α_eV_Å": 0}, "ground_state": {"method": "r²SCAN+rVV10", "program": "dft", "energy_above_hull_meV_per_atom": 105, "magnetic_order": "none"}, "notes_on_the_results": {"notes": ["Without the coupling, neither edge is a threefold level that lies clear of the other bands, so no split-off energy is given."]}, "run_times": {"this_property": ["r²SCAN single point, 2 runs (13 atoms): 12 s (24 k-points) and 26 s (96 k-points) on 4 vCPUs (Intel Xeon).", "r²SCAN single point with band energies (13 atoms, 24 k-points, bands at 73 k-points): 11 s on 16 vCPUs (Intel Xeon).", "r²SCAN single point with band energies (13 atoms, 24 k-points, bands at 15 k-points): 17 s on 4 vCPUs (Intel Xeon).", "r²SCAN+SOC single point with band energies (13 atoms, 24 k-points, with a search for the band edges over many further k-points): 20 s on 16 vCPUs (Intel Xeon).", "Together these used 12 vCPU-minutes."]}}